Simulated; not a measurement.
{"formula": "Ga2Te5", "space_group": "Cmc2_1", "property": "orbital make-up of the electronic states", "method": {"name": "r²SCAN+rVV10, with Löwdin's projections of the states", "program": "our DFT code", "known_error": "In our tests on 61 crystals, our DFT code and VASP agreed within 0.05 eV on a centre and 1 point on a share nine times in ten, but another choice of orbitals often changes a share by 10 to 60% of itself, and typically moves a centre by 0.1 eV, or by 0.3 for an early metal's d and 0.7 for a metal's p."}, "notes": ["Our DFT code projects the states on free atoms' orbitals, made orthogonal by Löwdin's method, and our own script averages over energy, so counts and shares are approximate.", "A shell's centre is the mean energy of the middle 80% of its filled states, over all its element's atoms, and its marks are the means around their 10% and 90% points. Its count includes its share of the bonds, so a formally empty shell has one too.", "Energies are from the valence-band top, and states are counted down to −17 eV. A shell may have gaps between its marks, so its centre is a mean and needn't be a level. Weight in a distant band can pull a mark far out, and the centre too.", "The shares of the highest filled and the lowest empty state are means over any states that are degenerate with them. Those within 0.3 eV can differ, since a flatter band nearby can outweigh that state.", "The rest of the states lies in shells that aren't named, such as most elements' outer s, or in no orbital, as between the atoms.", "These states are calculated without spin–orbit coupling, which would split Te 5p.", "The remaining notes are on the crystal's structure and ground state.", "Without spin–orbit coupling, a narrow gap in r²SCAN+rVV10 of a compound of Sb, Te, Hg or Tl can be too wide as well as too narrow."], "caution": "The crystal's structure or ground state is in some doubt; see the notes after the results.", "structure": {"cell": {"a": 4.163, "b": 16.073, "c": 13.551}, "sites": [["Ga", "4a", 0, 0.0042, 0], ["Ga", "4a", 0, 0.3868, 0.343], ["Te", "4a", 0, 0.014, 0.802], ["Te", "4a", 0, 0.1442, 0.5707], ["Te", "4a", 0, 0.239, 0.2692], ["Te", "4a", 0, 0.3083, 0.9193], ["Te", "4a", 0, 0.3969, 0.5416]], "relaxed_in": "r²SCAN+rVV10", "starting_structure": "a guess, made by putting other elements into another crystal's structure, and relaxing or resizing it with learned potentials"}, "values": {"filled_shells": {"Ga 4s": {"electrons_per_atom": 1.2, "centre_eV": -6.82, "lower_mark_eV": -12.1, "upper_mark_eV": -3.7}, "Ga 4p": {"electrons_per_atom": 1.8, "centre_eV": null, "lower_mark_eV": null, "upper_mark_eV": -1.6}, "Te 5s": {"electrons_per_atom": 1.8, "centre_eV": -10.87, "lower_mark_eV": -12.6, "upper_mark_eV": -5.8}, "Te 5p": {"electrons_per_atom": 4.1, "centre_eV": -2.57, "lower_mark_eV": -5.6, "upper_mark_eV": -0.7}}, "shares_within_0.3_eV_of_the_valence_band_top_percent": {"Te 5p": 87, "Te 5s": 7, "Ga 4p": 3, "Ga 4s": 1, "the rest": 2}, "shares_within_0.3_eV_of_the_conduction_band_bottom_percent": {"Te 5p": 54, "Ga 4s": 25, "Ga 4p": 12, "Te 5s": 4, "the rest": 5}, "shares_of_the_highest_filled_state_percent": {"Te 5p": 85, "Te 5s": 10, "Ga 4p": 2, "Ga 4s": 1, "the rest": 2}, "shares_of_the_lowest_empty_state_percent": {"Te 5p": 41, "Ga 4s": 32, "Ga 4p": 17, "Te 5s": 4, "the rest": 6}}, "ground_state": {"method": "r²SCAN+rVV10", "program": "our DFT code", "energy_above_hull_meV_per_atom": 8, "magnetic_order": "none"}, "notes_on_the_results": {"notes": ["Part of Ga 4p lies far down, among the s bands, which pull its lower mark down to −11.7 eV, and can pull its centre too, which comes out at −5.00 eV, so neither is given as a value.", "The remaining notes are on the crystal's structure and ground state.", "The crystal lies 8 meV per atom above another structure of this formula, one from the Materials Project in space group I4/m."]}, "run_times": {"this_property": ["Our DFT code, r²SCAN+rVV10 single point with density of states (14 atoms, 108 k-points, 784-point k-mesh for the density of states): 1.8 min on 16 vCPUs (AMD EPYC)."]}}